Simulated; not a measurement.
{"formula": "La2Ni4RhSi3", "space_group": "P-4m2", "property": "electric field gradients and quadrupole couplings", "method": {"name": "r²SCAN", "program": "our DFT code", "known_error": "In our tests on 74 crystals, 83 quadrupole couplings of various elements lay typically 10% from the measured ones, and within 25% four times in five, though small ones can be far off."}, "notes": ["The gradients are for atoms at rest. Vzz is the tensor's principal value of largest size. A coupling is the size of eQVzz/h, for the isotope's tabulated quadrupole moment Q (Stone, IAEA, INDC(NDS)-0833, 2021). A site's number counts its element's sites in the structure's order."], "caution": "Some of these results are doubtful; see the notes after them.", "structure": {"cell": {"a": 4.052, "c": 9.88}, "sites": [["La", "2g", 0, 0.5, 0.2522], ["Ni", "1a", 0, 0, 0], ["Ni", "1b", 0.5, 0.5, 0], ["Ni", "2g", 0, 0.5, 0.641], ["Rh", "1c", 0.5, 0.5, 0.5], ["Si", "1d", 0, 0, 0.5], ["Si", "2g", 0, 0.5, 0.8829]], "relaxed_in": "r²SCAN", "starting_structure": "a calculated one from the Alexandria database"}, "values": {"sites": {"La": {"Vzz_1e21_V_per_m2": -2.56, "asymmetry": 0.31, "Vzz_axis": "at right angles to c", "isotope": "139La", "quadrupole_coupling_size_MHz": 12.7, "highest_NQR_line_MHz": 2.7}, "Ni1": {"Vzz_1e21_V_per_m2": -0.3, "asymmetry": 0.0, "isotope": "61Ni", "quadrupole_coupling_size_MHz": 1.19, "highest_NQR_line_MHz": 0.597}, "Ni2": {"Vzz_1e21_V_per_m2": null}, "Ni3": {"Vzz_1e21_V_per_m2": -1.27, "asymmetry": 0.73, "isotope": "61Ni", "quadrupole_coupling_size_MHz": 4.97, "highest_NQR_line_MHz": 2.69}, "Rh": {"Vzz_1e21_V_per_m2": 1.42, "asymmetry": 0.0}, "Si1": {"Vzz_1e21_V_per_m2": -2.06, "asymmetry": 0.0}, "Si2": {"Vzz_1e21_V_per_m2": -0.22, "asymmetry": 0.12}}}, "ground_state": {"method": "r²SCAN", "program": "our DFT code", "energy_above_hull_meV_per_atom": 126, "magnetic_order": "none"}, "notes_on_the_results": {"notes": ["In 10²¹ V/m², Vzz comes out as +0.15 (asymmetry 0.00) at Ni2. That isn't given as a value, since it changes much with the k-points.", "The gradient at Ni1 and Ni3 is less sure than the known error says. In our repeats of gradients over 0.3 × 10²¹ V/m² that passed our other checks, our DFT code's and VASP's sizes differed by over a quarter at 17 of 48 sites of Ni and 12 of 44 of Ir, against 4% of all others.", "At Ni1, Ni3, Rh, Si1 and Si2, a coarser mesh of k-points may change the gradient by up to a quarter, or by 0.04 × 10²¹ V/m² where it is small."]}, "run_times": {"this_property": ["Our DFT code, r²SCAN single point with electric field gradients (10 atoms, 2,352 k-points): 20 s on 16 vCPUs (AMD EPYC).", "Our DFT code, r²SCAN single point with electric field gradients (10 atoms, 1,152 k-points): 99 s on 4 vCPUs (Intel Xeon).", "Together these used 12 vCPU-minutes."]}}